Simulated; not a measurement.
{"formula": "Ca3LaMg8", "space_group": "R3m", "property": "Bader charges", "method": {"name": "r²SCAN, with Bader's analysis of the density", "program": "our DFT code", "known_error": "In our tests on over 100 crystals, our DFT code's and VASP's mean charges of an element differed by 0.01 e in the median, and by about 0.3 e at most, in perchlorates, where our DFT code's match a calculation with all the electrons."}, "notes": ["Sites are numbered by element in the order of the structure's list, and are given only where an element's atoms differ by 0.05 e or more.", "A Bader charge is not an oxidation state: in a salt it's usually smaller, and in an alloy it also counts how the atoms share the space.", "Our own script averages the atoms' charges, and gives any maximum of the density on a bond between two like atoms of a non-metal or metalloid to those atoms.", "Electrons between the atoms, as in an electride, count as an atom's unless the density has a maximum there."], "values": {"mean_charges_e": {"Ca": 1.25, "La": 0.78, "Mg": -0.57}, "charges_of_unlike_sites_e": {"Mg1": -0.08, "Mg2": -0.98, "Mg3": -0.58, "Mg4": -0.58}, "mean_basin_volumes_Å3": {"Ca": 18.1, "La": 33.4, "Mg": 31.5}}, "structure": {"cell": {"a": 6.213, "c": 30.511}, "sites": [["Ca", "3a", 0, 0, 0], ["Ca", "3a", 0, 0, 0.1253], ["Ca", "3a", 0, 0, 0.4999], ["La", "3a", 0, 0, 0.6243], ["Mg", "3a", 0, 0, 0.3122], ["Mg", "3a", 0, 0, 0.8121], ["Mg", "9b", 0.167, 0.833, 0.3957], ["Mg", "9b", 0.1671, 0.8329, 0.8958]], "relaxed_in": "r²SCAN", "starting_structure": "a calculated one from the Alexandria database"}, "ground_state": {"method": "r²SCAN", "program": "our DFT code", "energy_above_hull_meV_per_atom": 4, "magnetic_order": "none"}, "run_times": {"this_property": ["Our DFT code, r²SCAN single point with Bader charges (12 atoms, 256 k-points): 31 s on 4 vCPUs (AMD EPYC)."]}}